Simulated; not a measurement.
{"formula": "MnPd4In3", "space_group": "P4/mmm", "property": "optical response and colour of a metal", "method": {"name": "r²SCAN", "program": "dft", "known_error": "In our tests on 21 metals, its reflectance near 633 nm missed the measured one by 4 percentage points in the median, but by 19 to 28 in copper, TiN and AuAl₂, and in an earlier test by 38 in VN."}, "notes": ["The spectrum is that of independent particles, without local fields or spin–orbit coupling. The free electrons' damping isn't calculated, but taken as 0.1 eV. The transitions between bands are smeared by 0.1 eV, and their lifetimes, which would smooth peaks and dips, are left out.", "A reflectance is a flat surface's at normal incidence, and the colour is that of its mirror reflection in daylight. They and ε are means over polarisations. The film is free-standing and has that mean ε, and the sunlight is AM1.5G. The sphere is far smaller than the wavelength, and a value for a range is a mean over photon energy. The dip is the lowest clear local minimum from 390 to 750 nm, and its place is only rough.", "These are the figures of the magnetic order that is given, and can change much with that order. The plasma energy and colour can be far off if the moments are false.", "The lowest plasmon is taken as the first energy at which ε₁ rises through zero with an ε₂ under 2, or under 5 if that zero is sharp. The strongest peak of energy loss can lie far higher. Over 8 eV ε₁ often grazes zero, so the plasmon can be many eV wide, and another zero could have counted. Its energy hasn't been tested against measurement.", "The remaining notes are on the crystal's structure and ground state.", "r²SCAN can give a metal moments that are too large, or that the real one lacks, and can choose the wrong order."], "caution": "The crystal's structure or ground state is in some doubt; see the notes after the results.", "values": {"unscreened_plasma_energy_of_free_electrons_eV": 7.06, "least_unscreened_plasma_energy_over_polarisations_eV": 6.93, "polarisation_of_plasmon_and_onset": "none, as they are those of the mean ε", "lowest_plasmon_eV": 11.82, "interband_onset_eV": null, "reflectance_percent": {"450 nm": 46, "550 nm": 42, "633 nm": 47, "650 nm": 51}, "permittivity_at_633_nm": {"ε1": -3.0, "ε2": 7.1}, "dip_in_reflectance": {"wavelength_nm": 540, "reflectance_percent": 42}, "interband_ε2": {"0.5 eV": 32, "0.75 eV": 9.7, "1 eV": 5.2, "1.25 eV": 4.0, "1.5 eV": 4.9, "2 eV": 6.8, "3 eV": 8.3, "5 eV": 7.4}, "plasmonic_quality_−ε1/ε2_at_633_nm": 0.43, "colour_CIELAB": {"L*": 72, "a*": 5, "b*": -3, "C*": 6}, "sunlight_absorbed_by_an_opaque_piece_percent": 32, "daylight_through_a_10_nm_film_percent": 44, "width_of_hyperbolic_range_eV": 0.0, "absorption_of_a_small_sphere_in_water_um2_per_um3": {"400 to 700 nm": 27, "700 to 1350 nm": 5.4}, "mean_interband_ε2_from_800_to_2500_nm": 8.3}, "structure": {"cell": {"a": 4.554, "c": 6.495}, "sites": [["Mn", "1a", 0, 0, 0], ["Pd", "4i", 0, 0.5, 0.2458], ["In", "1b", 0, 0, 0.5], ["In", "1c", 0.5, 0.5, 0], ["In", "1d", 0.5, 0.5, 0.5]], "relaxed_in": "r²SCAN", "starting_structure": "a calculated one from the Alexandria database"}, "ground_state": {"method": "r²SCAN", "program": "dft", "energy_above_hull_meV_per_atom": 7, "magnetic_order": "ferromagnetic", "kind_of_order_is_decided_in_this_method": false}, "notes_on_the_results": {"notes": ["The free electrons' plasma energy is 7.06 eV (7.1 across c and 6.9 along c). The mean ε₁ first rises through zero at 2.35 eV, but with an ε₂ of 9.7 that is too damped to count as a plasmon. The lowest zero that is sharp, or has little loss, is the plasmon at 11.82 eV.", "Up to 8 eV, the mean ε₂ of the transitions between bands has a local peak of 11 at 2.6 eV. It is already over 1 at 0.3 eV, the lowest energy that is looked at, so no onset is given. A clear window, in which it stays under 1 just above the plasmon, is looked for only where the plasmon lies under 5 eV.", "At 633 nm, by axis, ε is −2.1 + 6.5i across c and −4.8 + 8.3i along c. Depending on the polarisation, it reflects 44% across c and 55% along c, a contrast of 11 points.", "Between 0.5 and 5 eV, a small sphere of it in water absorbs with its most prominent peak at 1.87 eV, where its cross-section for each volume is 32 μm² per μm³ and ε is −3.9 + 5.4i for the polarisation that absorbs most. By 5 eV that cross-section has risen further, to 62. The sphere's plasmon needs ε₁ near −3.5 and a small ε₂.", "From 3.30 eV to 3.75 eV, ε₁ is negative for one polarisation and positive for another, and that is the widest of several such stretches. But to count as hyperbolic it has to be larger in size than ε₂ in both, and no such range is 0.05 eV wide. Within that stretch it comes nearest at 3.48 eV, where ε is 0.27 + 8.0i across c and −0.35 + 7.6i along c.", "The remaining notes are on the crystal's structure and ground state.", "The magnetic order is undecided, since the states that were compared may fill their orbitals differently."]}, "run_times": {"this_property": ["r²SCAN single point with independent-particle optics (8 atoms, 640 k-points, 320-point k-mesh for the optics, 134 bands, k·p interpolation between the k-points, spin-polarised): 2.6 min on 4 vCPUs (AMD EPYC)."]}}